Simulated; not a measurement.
{"formula": "BaYCuTe3", "space_group": "Cmcm", "property": "lattice thermal conductivity", "of": {"temperature_K": 600}, "method": {"name": "the phonons' Boltzmann equation with three-phonon, four-phonon and isotope scattering, and wave-like tunnelling between branches, on forces from r²SCAN+rVV10", "program": "The DFT code, phono3py 4.13 and FourPhonon 1.3, with our own scripts for the force constants", "known_error": "In our test of r²SCAN near 300 K on 7 crystals with such strongly damped phonons, it was typically a factor of 1.4 from the measured value, and mostly too low."}, "notes": ["The conductivity is a mean over directions, for the perfect lattice as it is at 0 K, whether or not that survives to this temperature.", "The force constants were fitted to the forces in 118 randomly displaced supercells, with Born charges found by perturbation theory with r²SCAN.", "The strongest bonds set the cubic forces' share, which says little of a loosely held atom.", "The carriers' medians are weighted by the heat that each mode carries, and that of the free path needn't be the product of the other two. These medians follow whichever modes still carry the heat, so more scattering can raise them.", "The carriers' speed along a direction is only its part that way, and the figures that name no direction are of the mean.", "Branches are counted from the lowest at each wavevector.", "The phonons' mesh has 750 wavevectors, and a listed mode's share of the heat is that of all its equivalent wavevectors together. The modes nearest Γ also stand for the longer waves that the mesh misses, so their shares, and those of the lowest frequencies, depend on the mesh. The four-phonon rates are sampled at random, so the lifetime and share of a mode that is scattered mostly that way can be far off.", "Tunnelling between branches is in the conductivity, and is left out of the shares of the heat and of the medians.", "The grains' walls are taken to scatter every phonon. The values by axis within one grain have the bulk crystal's tunnelling.", "An element's sites are numbered in the order in which the structure lists them.", "Wavevectors q are in the reciprocal axes of the conventional cell. After ≡ comes the shortest equivalent one.", "The values leave out spin–orbit coupling.", "The remaining notes are on the crystal's structure and ground state.", "r²SCAN+rVV10 puts Cu's and Ag's filled d levels too high, so such a compound's gap is typically 0.6 to 1.1 eV too narrow, and can close.", "With spin–orbit coupling a gap in r²SCAN+rVV10 is usually too narrow, so it needn't be nearer the real one than the gap without."], "caution": "Some of these results are doubtful; see the notes after them.", "values": {"conductivity_W_per_m_K": 0.85, "conductivity_by_axis_W_per_m_K": {"a": 1.3, "b": 0.56, "c": 0.72}, "isotopically_pure_conductivity_W_per_m_K": 0.85, "conductivity_in_100_nm_grains_W_per_m_K": 0.74, "conductivity_by_axis_within_one_100_nm_grain_W_per_m_K": {"a": 1.1, "b": 0.44, "c": 0.67}, "frequency_below_which_heat_is_carried_in_100_nm_grains_cm-1": {"50%": 39, "90%": 103}, "percent_of_heat_by_the_lowest_three_branches_in_100_nm_grains": 57, "lattice_thermal_diffusivity_mm2_per_s": 0.64, "isochoric_heat_capacity_MJ_per_m3_K": 1.33, "heat_carriers": {"median_free_path_nm": 8.2, "median_speed_km_per_s": 1.8, "median_lifetime_ps": 5.4, "percent_of_heat_capacity_that_carries_half_the_heat": 1.6}, "heat_carriers_along_the_best_direction": {"median_speed_km_per_s": 1.5, "median_lifetime_ps": 4.9, "percent_of_heat_capacity_that_carries_half_the_heat": 1.1}, "heat_carriers_along_the_worst_direction": {"median_speed_km_per_s": 1.6, "median_lifetime_ps": 10, "percent_of_heat_capacity_that_carries_half_the_heat": 0.16}, "frequency_below_which_heat_is_carried_cm-1": {"50%": 35, "90%": 101}, "percent_of_heat_by_frequency_cm-1": {"0 to 20": 23, "20 to 40": 35, "40 to 60": 16, "60 to 80": 7, "80 to 100": 8, "100 to 120": 5, "120 to 140": 1, "over 140": 5}, "percent_of_heat_by_branch": {"1": 19, "2": 23, "3": 21, "4": 3, "5": 3, "6": 2, "7 to 36": 28}, "modes_that_carry_the_most_heat": [{"branch": 3, "at": "q = (0, 1/5, 0)", "equivalent_wavevectors": 2, "frequency_cm-1": 14, "speed_km_per_s": 3.0, "lifetime_ps": 57, "percent_of_heat": 3.7}, {"branch": 3, "at": "q = (1/15, 0, 0)", "equivalent_wavevectors": 2, "frequency_cm-1": 19, "speed_km_per_s": 3.7, "lifetime_ps": 29, "percent_of_heat": 3.2}, {"branch": 2, "at": "q = (1/15, 1/5, 0)", "equivalent_wavevectors": 4, "frequency_cm-1": 12, "speed_km_per_s": 1.8, "lifetime_ps": 68, "percent_of_heat": 3.0}, {"branch": 3, "at": "q = (1/15, 1/5, 0)", "equivalent_wavevectors": 4, "frequency_cm-1": 25, "speed_km_per_s": 3.7, "lifetime_ps": 10, "percent_of_heat": 1.8}, {"branch": 3, "at": "q = (1/15, 1/5, 1/5)", "equivalent_wavevectors": 8, "frequency_cm-1": 30, "speed_km_per_s": 3.1, "lifetime_ps": 6.0, "percent_of_heat": 1.5}, {"branch": 3, "at": "q = (1/15, 0, 1/5)", "equivalent_wavevectors": 4, "frequency_cm-1": 26, "speed_km_per_s": 3.1, "lifetime_ps": 9.8, "percent_of_heat": 1.5}, {"branch": 2, "at": "q = (1/15, 1/5, 1/5)", "equivalent_wavevectors": 8, "frequency_cm-1": 20, "speed_km_per_s": 1.9, "lifetime_ps": 13, "percent_of_heat": 1.3}, {"branch": 2, "at": "q = (1/15, 2/5, 0)", "equivalent_wavevectors": 4, "frequency_cm-1": 19, "speed_km_per_s": 2.0, "lifetime_ps": 28, "percent_of_heat": 1.3}], "heat_capacity_weighted_anharmonic_linewidth_percent_of_frequency": 7.0, "that_linewidth_without_four_phonon_scattering_percent": 3.6, "cubic_forces_at_classical_thermal_displacements_percent_of_harmonic": 30, "four_phonon_percent_of_heat_carrying_phonons_scattering": 21, "tunnelling_percent_of_conductivity": 22}, "structure": {"cell": {"a": 4.41, "b": 14.79, "c": 11.355}, "sites": [["Ba", "4c", 0, 0.2507, 0.25], ["Y", "4a", 0, 0, 0], ["Cu", "4c", 0, 0.5334, 0.25], ["Te", "4c", 0, 0.9306, 0.25], ["Te", "8f", 0, 0.3625, 0.5613]], "relaxed_in": "r²SCAN+rVV10", "starting_structure": "a measured one from the Crystallography Open Database"}, "ground_state": {"method": "r²SCAN+rVV10", "program": "dft", "energy_above_hull_meV_per_atom": 0, "magnetic_order": "none"}, "notes_on_the_results": {"notes": ["The conductivity would be 25% higher without four-phonon scattering, and 1% lower in the relaxation-time approximation.", "Our own correction for the longest sound waves, which phono3py's mesh samples poorly, gives 8% of the conductivity.", "Tunnelling isn't calculated again for the mean values without four-phonon scattering, with one isotope of each element and in grains, but is held at 0.19 W/(m K).", "By the fitted force constants, the lowest optical mode at Γ is 37 cm⁻¹, with 51% of its kinetic energy on Te (36% on Te2 and 15% on Te1), 27% on Ba and 20% on Y; and the lowest mode of the waves that double the cell, at the zone-boundary point q = (1, 0, 0) ≡ (0, 1, 0), is 14 cm⁻¹, moving the atoms mostly along c, with 52% of its kinetic energy on Te (34% on Te2 and 19% on Te1), 25% on Ba and 20% on Y. Under 40 cm⁻¹ the fit can be off by tens of cm⁻¹, and can hide a weak instability.", "At 600 K its phonons are strongly damped. Heat then also shifts their frequencies, which is left out, and can change the value by a third or more.", "A separate calculation of its harmonic spectrum, by frozen waves, found no imaginary mode at its own wavevectors."]}, "run_times": {"this_property": ["Drawing of randomly displaced supercells: 1 s on 4 vCPUs (Intel Xeon).", "r²SCAN+rVV10 single point, 122 runs: from 12 s (36 atoms, 2×2×2 k-mesh) to 46 s (60 atoms, 12 k-points) on 16 vCPUs, summing to 47 min.", "r²SCAN DFPT permittivity and Born charges with their ground state (12 atoms, 80 k-points, 605-point k-mesh for the density and further k-points of its own for the field's response): 2.6 min on 16 vCPUs (AMD EPYC).", "phono3py and FourPhonon, phonon Boltzmann transport with three-phonon scattering and randomly sampled four-phonon processes, after a fit of force constants to given forces (12 atoms, 750 three-phonon q-points): 3.6 min on 16 vCPUs (Intel Xeon).", "Together these used 14 vCPU-hours."]}}